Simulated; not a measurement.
{"formula": "Sr12P5N2", "space_group": "C2/m", "property": "magnetic ground state among collinear orders", "method": {"name": "r²SCAN+rVV10", "program": "dft", "known_error": "On metals with no moment on V to Ni or in an f shell in our tests, it told rightly whether a magnet has a net moment or is an antiferromagnet in 4 of 7, gave moments to 7 of 18 that have no magnetic order, and made weak magnets' moments several times too large. Its competing phases and elements may have used any of our builds. Put on one zero, their energies agreed within 0.13 meV per atom in nine of ten, but about one magnetic run in fifty ended in another state."}, "notes": ["The moments are spins alone, and a site's is that within a sphere whose radius is about 0.4 of its atom's shortest bond.", "A label such as Sr1 counts that element's sites, in the structure's order.", "The polarisation is averaged over about 0.1 eV.", "r²SCAN+rVV10 can give a metal moments that are too large, or that the real one lacks, and can choose the wrong order."], "caution": "Some of these results are doubtful; see the notes after them.", "values": {"magnetic_order": "ferromagnetic", "kind_of_order_is_decided_in_this_method": false, "net_moment_μB_per_formula_unit": 2.81, "magnetisation_T": 0.055, "site_moments_μB": {"Sr1": 0.05, "Sr3": 0.03, "P1": 0.06, "P3": 0.04}, "spin_polarisation_at_fermi_level_percent": 79, "list_of_orders": [{"order": "parallel spins", "energy_meV_per_magnetic_atom": 0}, {"order": "no moments", "energy_meV_per_magnetic_atom": 40}]}, "structure": {"cell": {"a": 16.707, "b": 7.734, "c": 9.554, "beta": 106.54}, "sites": [["Sr", "4i", 0.0046, 0, 0.3206], ["Sr", "4i", 0.4991, 0, 0.3115], ["Sr", "8j", 0.1499, 0.251, 0.0717], ["Sr", "8j", 0.1642, 0.2592, 0.5851], ["P", "2a", 0, 0, 0], ["P", "4i", 0.3067, 0, 0.1506], ["P", "4i", 0.314, 0, 0.6606], ["N", "4h", 0, 0.2472, 0.5]], "relaxed_in": "r²SCAN+rVV10", "starting_structure": "a calculated one from the Alexandria database"}, "ground_state": {"method": "r²SCAN+rVV10", "program": "dft", "energy_above_hull_meV_per_atom": 57}, "notes_on_the_results": {"notes": ["By their coarse meshes of k-points, the list's energies can be several meV off.", "The magnetic order is undecided, since a rougher run with opposed spins, which are slight within the atomic spheres, ended near or below parallel spins and wasn't followed up. The values are for the lowest of the other states.", "No state is clearly lower than this one, of those found from seven collinear starts. The list's distances and energies, per magnetic atom, are from rougher runs with fewer k-points, on the structure relaxed from parallel spins. With the two compared states relaxed and with the full k-points, the best other state lies 39 meV per magnetic atom higher. Most of the moment lies outside the spheres of the atoms that count as magnetic, so these energies aren't couplings between those atoms' spins. One rougher run, whose opposed spins are slight within the atomic spheres, ended 0.7 meV per magnetic atom below parallel spins, and isn't counted among the other states. So parallel spins may lead by less or not at all. The atoms that count as magnetic here are half of the Sr and 3/5 of the P."]}}